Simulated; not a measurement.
{"formula": "LaPd2Al3", "space_group": "Cmcm", "property": "electric field gradients and quadrupole couplings", "method": {"name": "r²SCAN", "program": "our DFT code", "known_error": "In our tests on 74 crystals, 83 quadrupole couplings of various elements lay typically 10% from the measured ones, and within 25% four times in five, though small ones can be far off."}, "notes": ["The gradients are for atoms at rest. Vzz is the tensor's principal value of largest size. A coupling is the size of eQVzz/h, for the isotope's tabulated quadrupole moment Q (Stone, IAEA, INDC(NDS)-0833, 2021). A site's number counts its element's sites in the structure's order.", "The gradient at Pd is what is left of large parts that cancel. In our repeats of gradients over 0.3 × 10²¹ V/m² that passed our other checks, our DFT code's and VASP's sizes differed by over a quarter at 3 of 36 sites of Pd and 12 of 55 of Pt."], "caution": "Some of these results are doubtful; see the notes after them.", "structure": {"cell": {"a": 10.297, "b": 8.126, "c": 5.448}, "sites": [["La", "4c", 0, 0.1568, 0.25], ["Pd", "8e", 0.2951, 0, 0], ["Al", "4c", 0, 0.5603, 0.25], ["Al", "8g", 0.1903, 0.7786, 0.25]], "relaxed_in": "r²SCAN", "starting_structure": "a calculated one from the Alexandria database"}, "values": {"sites": {"La": {"Vzz_1e21_V_per_m2": -10.9, "asymmetry": 0.61, "isotope": "139La", "quadrupole_coupling_size_MHz": 54.2, "highest_NQR_line_MHz": 11.2}, "Pd": {"Vzz_1e21_V_per_m2": -5.37, "asymmetry": 0.01, "isotope": "105Pd", "quadrupole_coupling_size_MHz": 85.8, "highest_NQR_line_MHz": 25.7}, "Al1": {"Vzz_1e21_V_per_m2": -2.31, "asymmetry": 0.57, "Vzz_axis": "along a", "isotope": "27Al", "quadrupole_coupling_size_MHz": 8.2, "highest_NQR_line_MHz": 2.33}, "Al2": {"Vzz_1e21_V_per_m2": -2.61, "asymmetry": 0.49, "Vzz_axis": "at 35° to its shortest bond (to Pd)", "isotope": "27Al", "quadrupole_coupling_size_MHz": 9.24, "highest_NQR_line_MHz": 2.66}}}, "ground_state": {"method": "r²SCAN", "program": "our DFT code", "energy_above_hull_meV_per_atom": 36, "magnetic_order": "none"}, "notes_on_the_results": {"notes": ["By Löwdin's projections, Al1's p orbital along the axis of Vzz holds 0.84 electrons, and the two across it 0.74 each on average; Al2's p orbital along the axis of Vzz holds 0.84 electrons, and the two across it 0.71 each on average. These counts move charge from anions to cations, so they compare only between sites with like neighbours, and to about 0.03 electron. In our tests an imbalance of under 0.2 electron followed the gradient poorly.", "At La and Pd, a coarser mesh of k-points may change the gradient by up to a quarter, or by 0.04 × 10²¹ V/m² where it is small.", "The remaining notes are on the crystal's structure and ground state.", "The crystal lies 36 meV per atom above another structure of this formula, a measured one (COD 1522022) in space group P6/mmm."]}, "run_times": {"this_property": ["Our DFT code, r²SCAN single point with electric field gradients, 2 runs (12 atoms): 6 s (420 k-points) and 12 s (900 k-points) on 16 vCPUs (AMD EPYC).", "Our DFT code, r²SCAN single point (12 atoms, 420 k-points): 10 s on 16 vCPUs (AMD EPYC).", "Together these used 7.5 vCPU-minutes."]}}